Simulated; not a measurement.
{"formula": "TaNb14Ru", "space_group": "P4/mmm", "property": "Mössbauer parameters", "of": {"nucleus": "99Ru"}, "method": {"name": "r²SCAN", "program": "dft", "known_error": "In our tests its isomer shifts missed 11 measured ones by 0.06 mm/s on average, of a range of 1.9."}, "notes": ["The parameters are for atoms at rest. Velocities are for the γ ray of 89.4 keV. The coupling is eQVzz, for the excited level's tabulated quadrupole moment Q of +231 mb (Stone, IAEA, INDC(NDS)-0833, 2021).", "The isomer shift is against Ru metal, from the density at the nucleus by a straight line that is fitted to the measured shifts of 11 sites. Four of those are complex ions, which we calculated in salts of our own choice. We haven't compared this nucleus's calculated couplings with measured ones.", "Spin–orbit coupling is left out, which can move the gradients at and beside Ta. In our tests it moved some heavy elements' by next to nothing, and Bi's in Bi₂Se₃ by over half."], "values": {"sites": {"Ru": {"isomer_shift_mm_per_s": 0.04, "quadrupole_coupling_mm_per_s": 0.02, "Vzz_1e21_V_per_m2": 0.29, "asymmetry": 0, "Vzz_axis": "along c"}}}, "structure": {"cell": {"a": 6.569, "c": 6.553}, "sites": [["Ta", "1a", 0, 0, 0], ["Nb", "1b", 0, 0, 0.5], ["Nb", "1d", 0.5, 0.5, 0.5], ["Nb", "2e", 0, 0.5, 0.5], ["Nb", "2f", 0, 0.5, 0], ["Nb", "8r", 0.2536, 0.2536, 0.2468], ["Ru", "1c", 0.5, 0.5, 0]], "relaxed_in": "r²SCAN", "starting_structure": "a calculated one from the Alexandria database"}, "ground_state": {"method": "r²SCAN", "program": "dft", "energy_above_hull_meV_per_atom": 7, "magnetic_order": "none"}, "notes_on_the_results": {"notes": ["By Löwdin's projections, Ru's d orbitals hold 7.25 electrons, and dxy + dx²−y² − (dxz + dyz)/2 − dz² is 0.00, with z along the axis of Vzz. These counts move charge from anions to cations, so they compare only between sites with like neighbours, and to about 0.03 electron. A positive imbalance makes Vzz more positive, but uneven p orbitals, which aren't counted, often outweigh it."]}, "run_times": {"this_property": ["r²SCAN single point with electric field gradients (16 atoms, 686 k-points): 14 s on 16 vCPUs (AMD EPYC).", "r²SCAN single point with electric field gradients (16 atoms, 320 k-points): 25 s on 4 vCPUs (AMD EPYC).", "r²SCAN single point (16 atoms, 686 k-points): 18 s on 16 vCPUs (AMD EPYC).", "Together these used 10 vCPU-minutes."]}}